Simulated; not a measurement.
{"formula": "YPd2ZnGa2", "space_group": "P-3m1", "property": "optical response and colour of a metal", "method": {"name": "r²SCAN", "program": "dft", "known_error": "In our tests on 21 metals, its reflectance near 633 nm missed the measured one by 4 percentage points in the median, but by 19 to 28 in copper, TiN and AuAl₂, and in an earlier test by 38 in VN."}, "notes": ["The spectrum is that of independent particles, without local fields or spin–orbit coupling. The free electrons' damping isn't calculated, but taken as 0.1 eV. The transitions between bands are smeared by 0.1 eV, and their lifetimes, which would smooth peaks and dips, are left out.", "A reflectance is a flat surface's at normal incidence, and the colour is that of its mirror reflection in daylight. They and ε are means over polarisations. The film is free-standing and has that mean ε, and the sunlight is AM1.5G. The sphere is far smaller than the wavelength, and a value for a range is a mean over photon energy. The dip is the lowest clear local minimum from 390 to 750 nm, and its place is only rough.", "The lowest plasmon is taken as the first energy at which ε₁ rises through zero with an ε₂ under 2, or under 5 if that zero is sharp. The strongest peak of energy loss can lie far higher. Over 8 eV ε₁ often grazes zero, so the plasmon can be many eV wide, and another zero could have counted. Its energy hasn't been tested against measurement."], "values": {"unscreened_plasma_energy_of_free_electrons_eV": 5.49, "least_unscreened_plasma_energy_over_polarisations_eV": 4.34, "polarisation_of_plasmon_and_onset": "across c", "lowest_plasmon_eV": 13.99, "interband_onset_eV": null, "reflectance_percent": {"450 nm": 44, "550 nm": 65, "633 nm": 69, "650 nm": 68}, "permittivity_at_633_nm": {"ε1": -11, "ε2": 15}, "dip_in_reflectance": {"wavelength_nm": 400, "reflectance_percent": 35}, "interband_ε2": {"0.5 eV": 67, "0.75 eV": 52, "1 eV": 30, "1.25 eV": 19, "1.5 eV": 19, "2 eV": 14, "3 eV": 6.3, "5 eV": 6.6}, "plasmonic_quality_−ε1/ε2_at_633_nm": 0.74, "colour_CIELAB": {"L*": 84, "a*": -2, "b*": 19, "C*": 20}, "sunlight_absorbed_by_an_opaque_piece_percent": 34, "daylight_through_a_10_nm_film_percent": 37, "width_of_hyperbolic_range_eV": 0.0, "absorption_of_a_small_sphere_in_water_um2_per_um3": {"400 to 700 nm": 28, "700 to 1350 nm": 4.9}, "mean_interband_ε2_from_800_to_2500_nm": 34}, "structure": {"cell": {"a": 4.264, "c": 6.698}, "sites": [["Y", "1a", 0, 0, 0], ["Pd", "2d", "1/3", "2/3", 0.3446], ["Zn", "1b", 0, 0, 0.5], ["Ga", "2d", "1/3", "2/3", 0.7352]], "relaxed_in": "r²SCAN", "starting_structure": "a calculated one from the Alexandria database"}, "ground_state": {"method": "r²SCAN", "program": "dft", "energy_above_hull_meV_per_atom": 57, "magnetic_order": "none"}, "notes_on_the_results": {"notes": ["The free electrons' plasma energy is 5.49 eV (6.0 across c and 4.3 along c). The plasmon is given for light polarised across c, where the crystal conducts best. That polarisation's ε₁ first rises through zero at 2.88 eV, but with an ε₂ of 5.7 that is too damped to count as a plasmon. The lowest zero that is sharp, or has little loss, is the plasmon at 13.99 eV.", "Up to 8 eV, the mean ε₂ of the transitions between bands has a local peak of 9.4 at 4.4 eV. For light polarised across c, the ε₂ of the transitions between bands is already over 1 at 0.3 eV, the lowest energy that is looked at, so no onset is given. A clear window, in which it stays under 1 just above the plasmon, is looked for only where the plasmon lies under 5 eV.", "At 633 nm, depending on the polarisation, it reflects 72% across c and 63% along c, a contrast of 9 points.", "Between 0.5 and 5 eV, a small sphere of it in water absorbs with its most prominent peak at 2.58 eV, where its cross-section for each volume is 42 μm² per μm³ and ε is −3.0 + 5.7i for the polarisation that absorbs most. By 5 eV that cross-section has risen further, to 71. The sphere's plasmon needs ε₁ near −3.5 and a small ε₂.", "From 4.40 eV to 6.17 eV, ε₁ is negative for one polarisation and positive for another, and that is the widest of several such stretches. But to count as hyperbolic it has to be larger in size than ε₂ in both, and no such range is 0.05 eV wide. Within that stretch it comes nearest at 5.68 eV, where ε is −1.6 + 5.4i across c and 1.5 + 6.0i along c."]}, "run_times": {"this_property": ["r²SCAN single point with independent-particle optics (6 atoms, 700 k-points, 91 bands, k·p interpolation between the k-points): 64 s on 4 vCPUs (AMD EPYC)."]}}